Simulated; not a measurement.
{"material": "amorphous SiO₂/largely crystalline HfO₂ with an oxide layer of 50% Ce and 50% Gd", "family": "dipole layers between amorphous silica and largely crystalline hafnia", "design": {"dopant": "Ce", "codopant": "Gd", "share": 50}, "added_cations_1e14_per_cm2": {"Ce": 3.63, "Gd": 3.63}, "method": "Learned potentials made this structure. NEP89 quenched the two films, and PET-MAD relaxed them, and then, with every mass set to 25 u, melted the middle of the stack at 5000 K, held it at 3200 K for 4.5 ps, cooled it to 1400 K in 9 ps and then to 100 K, and relaxed it. r²SCAN in VASP at 420 eV (PAW, Γ point, dipole correction) then relaxed it for up to 12 steps, towards 0.12 eV/Å. Atoms tagged 0 stayed where the potentials put them, and those tagged 2 moved as one body. A threshold shift is the vacuum step of a blank, which is the same stack with a layer of HfO₂, less this stack's. The learned potential is poor for open 4f shells, so it melted Y in place of Gd, and only the DFT relaxation tells the two apart. There Gd is trivalent, with its 4f electrons held in the core, so their levels are left out of the gap. Our DFT code has no PAW file of Eu, Gd or Yb with 4f in the core, so VASP calculated these cells. The undoped ones are our DFT code's.", "check_against_measurements": "This method missed its check: for six elements, differences between mean shifts were 0.32 V off, where 0.25 was allowed and predicting no change gives 0.44. That supports a large change's direction, and not its size. The other quantities are unchecked. No measured shift was compared for Ce. Measured with Gd alone, in other stacks: about −0.35 V from a cap of unknown dose, though +0.11 V without the gate's silicon overlayer (Caraveo-Frescas et al., Applied Physics Letters, 2012).", "limits": "There is no silicon channel, gate metal or fixed charge, and the layer was put at the interface by hand. The potentials have no explicit long-range electrostatics. PET-MAD's energies favour large dipoles more than r²SCAN's do, so it probably exaggerates differences between layers. The slab's free faces can set its gap. The melt's height is fixed by an assumed volume for each oxide, which the added thickness mostly repeats.", "note": "This is one small glass. Its step scatters from glass to glass by 0.6 to 1.2 V, depending on the layer, so only the mean of many is a prediction. A state's shares are of its weight inside VASP's PAW spheres, and another division would give other shares.", "zero_of_the_shifts": "The blank only adds HfO₂ to HfO₂, which should shift nothing, yet its vacuum step lies 0.26 ± 0.05 V from that of the stack with no layer, for an unknown cause. So the zero of these shifts is unsure by about that much, and those from the blank were mostly more negative than the measured ones.", "threshold_shift_of_all_cells_V": {"mean": -0.372, "standard_error": 0.061, "cells": 125, "mean_from_the_stack_with_no_layer": -0.116}, "r2SCAN": {"vacuum_step_hafnia_less_silica_eV": -1.1, "slab_gap_eV": 1.806, "highest_filled_state_shares": {"O": 0.95, "Si": 0.0, "Hf": 0.05, "Ce": 0.0, "Gd": 0.0}, "lowest_empty_state_shares": {"O": 0.0, "Si": 0.0, "Hf": 0.0, "Ce": 0.99, "Gd": 0.0}, "threshold_shift_V": -0.444, "largest_force_left_eV_per_angstrom": 0.552, "dopants": {"Ce": {"effective_coordination_number": 4.31, "oxygen_bond_angstrom": 2.196, "share_of_its_oxygens_on_Si": 0.33, "share_of_its_oxygens_on_Hf": 0.44}, "Gd": {"effective_coordination_number": 5.78, "oxygen_bond_angstrom": 2.297, "share_of_its_oxygens_on_Si": 0.2, "share_of_its_oxygens_on_Hf": 0.65}}, "Si_O_Si_bridges": 44, "oxygens_on_one_Si": 8, "O_O_bonds": 0}, "structure_from_the_learned_potentials": {"cell_angstrom": [10.5, 10.5, 30.0], "elements": "O Si Si Si O O O Si O O O O O O O Si O O Si Si O O Si O O Si O O Si O Si O Si O Si O O O Si O O O O O Si Si O O O Si O O O O Si O O Si O O O O O Si O Si O Si Si Si O O O O O Hf O Hf O O Hf Hf Hf Hf Hf O O O Hf O O O O Hf O Hf O O O O O O O O O O O O O Hf O Hf Hf O Hf Hf O O O O Hf Hf O O O Hf O O Hf O Hf Hf Hf O O O Hf O O O O Hf O O O O Ce O O Ce Ce O O O Gd O Gd O Gd O O Ce Gd O O O", "tags": "1110101001101010110001001000111010000111111011110110101010000101001110101111211111112121212222212212122212221221222111112111222111222211221221211111111111111111111111", "positions_angstrom": [[2.056, 5.432, 13.027], [5.659, 8.586, 10.28], [2.901, 8.65, 10.75], [6.634, 8.382, 7.75], [7.659, 2.706, 12.179], [3.826, 2.789, 9.064], [5.774, 9.43, 11.647], [9.465, 2.589, 8.517], [0.504, 2.255, 8.054], [1.31, 1.045, 13.071], [1.553, 8.48, 9.888], [0.215, 10.23, 8.011], [6.089, 4.798, 11.931], [9.564, 5.928, 6.33], [4.157, 8.857, 9.747], [0.152, 10.073, 6.376], [5.436, 4.339, 16.958], [2.9, 2.209, 11.514], [8.408, 1.641, 6.081], [4.251, 2.934, 7.525], [5.741, 6.997, 7.751], [10.219, 2.981, 12.392], [5.97, 5.375, 7.672], [7.142, 5.053, 6.609], [8.092, 6.099, 11.097], [5.689, 0.572, 6.343], [8.088, 7.968, 7.206], [10.138, 7.206, 8.64], [9.053, 2.082, 11.657], [5.781, 6.995, 10.539], [6.61, 5.612, 10.606], [8.391, 1.663, 7.715], [3.842, 3.133, 10.606], [6.766, 9.087, 9.192], [2.854, 0.858, 6.388], [1.548, 0.157, 5.716], [4.211, 0.313, 5.673], [1.166, 0.841, 10.248], [0.377, 7.37, 10.054], [9.492, 6.426, 13.471], [5.334, 2.636, 10.96], [6.654, 0.169, 13.799], [3.428, 4.686, 10.866], [4.683, 4.481, 7.226], [6.151, 3.19, 12.214], [6.349, 9.159, 13.114], [7.848, 9.627, 16.182], [9.2, 2.333, 10.075], [3.076, 2.492, 6.463], [2.034, 0.865, 11.628], [1.127, 5.995, 10.53], [6.43, 4.784, 9.108], [9.889, 7.879, 11.249], [9.149, 4.119, 8.121], [8.805, 7.101, 12.195], [2.651, 0.53, 7.998], [2.803, 9.946, 11.721], [9.586, 7.378, 7.107], [9.504, 0.503, 5.682], [8.792, 3.213, 5.682], [6.974, 1.133, 5.492], [5.387, 2.611, 13.537], [6.045, 9.573, 6.837], [6.044, 1.553, 14.631], [5.433, 1.809, 7.379], [8.686, 4.574, 6.627], [9.145, 0.56, 12.168], [0.43, 2.291, 13.674], [2.414, 5.795, 11.524], [1.196, 0.878, 8.632], [1.06, 3.372, 14.696], [10.424, 8.464, 6.21], [8.574, 3.017, 20.79], [3.462, 2.6, 18.856], [1.557, 2.468, 20.836], [5.353, 5.968, 18.309], [10.219, 1.214, 22.693], [3.407, 3.998, 20.338], [4.856, 7.815, 20.729], [5.165, 5.036, 20.271], [4.991, 1.106, 19.285], [10.437, 3.88, 20.408], [10.069, 9.061, 20.389], [6.625, 8.85, 20.246], [6.719, 4.993, 24.081], [1.382, 7.743, 20.782], [4.97, 8.945, 24.446], [3.286, 5.343, 18.618], [4.971, 7.577, 22.976], [8.429, 7.85, 20.897], [3.215, 3.743, 22.496], [6.719, 6.461, 22.687], [10.222, 3.742, 22.499], [10.219, 4.992, 24.084], [3.217, 1.214, 22.69], [8.644, 10.369, 17.898], [4.966, 3.696, 24.446], [1.472, 8.942, 24.447], [7.796, 8.34, 12.838], [10.218, 6.462, 22.691], [3.307, 0.054, 18.749], [1.471, 3.695, 24.458], [1.468, 0.884, 24.508], [8.469, 0.888, 24.507], [1.283, 10.275, 20.298], [8.465, 6.14, 24.505], [6.726, 3.74, 22.498], [4.97, 0.886, 24.5], [9.812, 8.51, 18.437], [4.97, 2.327, 22.975], [6.726, 8.99, 22.492], [1.642, 1.365, 18.994], [1.468, 7.576, 22.973], [1.468, 6.138, 24.505], [8.47, 7.579, 22.973], [1.558, 6.385, 19.098], [6.302, 10.177, 18.447], [5.089, 7.096, 16.672], [7.186, 2.443, 15.304], [8.456, 10.24, 19.944], [10.219, 10.239, 24.079], [3.154, 9.11, 20.313], [6.409, 2.478, 18.771], [5.466, 8.378, 14.172], [3.221, 6.462, 22.691], [6.721, 10.242, 24.077], [10.221, 8.991, 22.492], [4.992, 10.27, 20.71], [6.72, 3.703, 20.333], [10.055, 5.663, 19.564], [1.468, 2.329, 22.982], [8.471, 2.331, 22.98], [3.218, 10.238, 24.077], [8.474, 3.696, 24.457], [1.706, 5.014, 20.624], [9.859, 1.573, 14.676], [3.218, 4.991, 24.082], [6.723, 1.213, 22.688], [5.018, 2.518, 20.889], [4.971, 6.139, 24.508], [8.472, 8.945, 24.449], [7.31, 3.395, 17.084], [3.218, 8.99, 22.49], [2.021, 1.963, 16.862], [7.26, 4.916, 18.708], [0.181, 0.417, 17.807], [3.506, 3.288, 16.393], [2.667, 8.028, 18.633], [6.763, 7.493, 18.709], [9.12, 10.087, 14.152], [0.707, 5.687, 14.775], [0.028, 9.371, 15.307], [1.688, 7.431, 14.873], [3.382, 8.993, 16.009], [10.366, 2.565, 16.631], [0.4, 3.036, 18.687], [8.871, 6.426, 18.019], [4.987, 1.069, 15.743], [3.818, 7.036, 14.878], [2.932, 5.102, 15.642], [0.656, 6.539, 17.233], [1.506, 8.851, 16.786], [5.587, 9.299, 16.479], [3.139, 7.291, 11.631], [8.498, 1.797, 17.495], [8.969, 4.48, 16.649]]}, "structure_after_r2SCAN": {"cell_angstrom": [10.5, 10.5, 30.0], "elements": "O Si Si Si O O O Si O O O O O O O Si O O Si Si O O Si O O Si O O Si O Si O Si O Si O O O Si O O O O O Si Si O O O Si O O O O Si O O Si O O O O O Si O Si O Si Si Si O O O O O Hf O Hf O O Hf Hf Hf Hf Hf O O O Hf O O O O Hf O Hf O O O O O O O O O O O O O Hf O Hf Hf O Hf Hf O O O O Hf Hf O O O Hf O O Hf O Hf Hf Hf O O O Hf O O O O Hf O O O O Ce O O Ce Ce O O O Gd O Gd O Gd O O Ce Gd O O O", "tags": "1110101001101010110001001000111010000111111011110110101010000101001110101111211111112121212222212212122212221221222111112111222111222211221221211111111111111111111111", "positions_angstrom": [[1.935, 5.269, 12.825], [5.747, 8.529, 10.317], [2.977, 8.564, 10.695], [6.634, 8.382, 7.75], [7.727, 2.508, 12.144], [3.826, 2.789, 9.064], [5.894, 9.349, 11.696], [9.465, 2.589, 8.517], [0.504, 2.255, 8.054], [1.382, 0.887, 13.013], [1.654, 8.432, 9.79], [0.215, 10.23, 8.011], [6.232, 4.687, 11.951], [9.564, 5.928, 6.33], [4.261, 8.761, 9.743], [0.152, 10.073, 6.376], [5.981, 4.22, 16.88], [2.967, 2.145, 11.527], [8.408, 1.641, 6.081], [4.251, 2.934, 7.525], [5.741, 6.997, 7.751], [10.286, 2.86, 12.327], [5.97, 5.375, 7.672], [7.142, 5.053, 6.609], [8.227, 5.981, 11.092], [5.689, 0.572, 6.343], [8.088, 7.968, 7.206], [10.138, 7.206, 8.64], [9.13, 1.935, 11.614], [5.922, 6.947, 10.607], [6.712, 5.541, 10.626], [8.391, 1.663, 7.715], [3.904, 3.07, 10.612], [6.766, 9.087, 9.192], [2.854, 0.858, 6.388], [1.548, 0.157, 5.716], [4.211, 0.313, 5.673], [1.208, 0.82, 10.237], [0.509, 7.295, 9.969], [9.667, 6.347, 13.489], [5.388, 2.565, 10.974], [6.968, 0.045, 13.784], [3.579, 4.636, 10.873], [4.683, 4.481, 7.226], [6.251, 3.068, 12.223], [6.646, 9.064, 13.084], [8.368, 9.414, 16.06], [9.218, 2.281, 10.054], [3.076, 2.492, 6.463], [2.121, 0.784, 11.578], [1.298, 5.9, 10.284], [6.43, 4.784, 9.108], [10.117, 7.712, 11.261], [9.149, 4.119, 8.121], [8.993, 6.96, 12.178], [2.651, 0.53, 7.998], [2.896, 9.873, 11.639], [9.586, 7.378, 7.107], [9.504, 0.503, 5.682], [8.792, 3.213, 5.682], [6.974, 1.133, 5.492], [5.572, 2.448, 13.584], [6.045, 9.573, 6.837], [6.392, 1.411, 14.604], [5.433, 1.809, 7.379], [8.686, 4.574, 6.627], [9.29, 0.405, 12.071], [0.531, 2.168, 13.578], [2.475, 5.708, 11.408], [1.196, 0.878, 8.632], [1.26, 3.22, 14.549], [10.424, 8.464, 6.21], [9.15, 2.736, 20.574], [4.028, 2.308, 18.707], [2.136, 2.141, 20.656], [5.878, 5.792, 18.289], [10.814, 0.865, 22.487], [3.961, 3.691, 20.194], [5.451, 7.47, 20.45], [5.701, 4.713, 20.147], [5.568, 0.838, 19.12], [11.018, 3.598, 20.249], [10.634, 8.808, 20.224], [7.214, 8.597, 20.075], [7.314, 4.644, 23.875], [1.962, 7.436, 20.609], [5.566, 8.596, 24.24], [3.827, 5.029, 18.472], [5.566, 7.228, 22.769], [9.019, 7.54, 20.675], [3.81, 3.393, 22.289], [7.314, 6.111, 22.481], [10.818, 3.393, 22.292], [10.814, 4.642, 23.878], [3.812, 0.864, 22.484], [9.129, 10.192, 17.777], [5.562, 3.346, 24.24], [2.067, 8.592, 24.241], [8.052, 8.262, 12.726], [10.813, 6.112, 22.485], [3.903, -0.229, 18.572], [2.066, 3.346, 24.252], [2.064, 0.535, 24.302], [9.064, 0.539, 24.301], [1.87, 9.954, 20.061], [9.061, 5.79, 24.299], [7.321, 3.391, 22.292], [5.565, 0.537, 24.294], [10.339, 8.353, 18.254], [5.565, 1.978, 22.768], [7.322, 8.641, 22.286], [2.227, 1.092, 18.813], [2.064, 7.227, 22.767], [2.063, 5.789, 24.299], [9.065, 7.229, 22.767], [2.13, 6.085, 18.964], [6.95, 9.983, 18.327], [5.478, 6.877, 16.654], [7.527, 2.376, 15.173], [9.036, 9.989, 19.844], [10.814, 9.889, 23.872], [3.731, 8.804, 20.109], [6.902, 2.274, 18.575], [5.88, 8.198, 14.164], [3.816, 6.113, 22.485], [7.317, 9.892, 23.871], [10.816, 8.642, 22.285], [5.573, 9.948, 20.516], [7.286, 3.421, 20.165], [10.64, 5.374, 19.431], [2.064, 1.98, 22.776], [9.066, 1.982, 22.774], [3.814, 9.889, 23.871], [9.07, 3.347, 24.251], [2.278, 4.712, 20.494], [10.001, 1.43, 14.602], [3.813, 4.641, 23.876], [7.318, 0.863, 22.482], [5.604, 2.194, 20.712], [5.566, 5.789, 24.302], [9.068, 8.596, 24.242], [7.827, 3.239, 16.954], [3.814, 8.641, 22.284], [2.578, 1.698, 16.689], [7.791, 4.714, 18.633], [0.684, 0.231, 17.701], [4.075, 3.113, 16.409], [3.213, 7.73, 18.48], [7.32, 7.318, 18.493], [9.529, 9.885, 14.047], [0.966, 5.508, 14.738], [0.528, 9.303, 15.19], [2.069, 7.209, 14.795], [3.817, 8.783, 15.891], [10.908, 2.374, 16.516], [1.067, 2.826, 18.532], [9.385, 6.246, 17.95], [5.459, 0.908, 15.824], [4.233, 6.788, 14.833], [3.327, 4.799, 15.459], [1.169, 6.338, 17.144], [1.952, 8.632, 16.685], [6.047, 9.045, 16.405], [3.168, 7.202, 11.578], [8.986, 1.607, 17.326], [9.473, 4.32, 16.516]]}, "run_times": ["melt and quench of 2 cells with the learned potential PET-MAD, 64 runs (166 atoms): 2,301 to 6,951 s each on 4 vCPUs (AMD EPYC, Intel Xeon).", "r²SCAN relaxation in VASP, 128 runs (166 atoms): 1,410 to 22,341 s each on 16 vCPUs (AMD EPYC, Intel Xeon).", "HSE06 single point in VASP, 4 runs (166 atoms): 1,555 to 2,785 s each on 16 vCPUs (AMD EPYC, Intel Xeon)."]}